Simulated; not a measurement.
{"formula": "LiCaGaF6", "space_group": "P-31c", "property": "Seebeck coefficient against doping and temperature", "of": {"carriers": "holes"}, "method": {"name": "Boltzmann equation at a constant relaxation time, on HSE06's bands with spin–orbit coupling, as our own script fitted them to its levels and r²SCAN's", "program": "The DFT code and BoltzTraP2 26.3.1", "known_error": "In our only tests with gaps over 1 eV in r²SCAN, on three oxides and TiCoSb, whose gaps reach 2.2 eV, it fell short of all 14 measured coefficients, typically by a third. Our checks add no k-points between the lines that a note describes, so a value can occasionally be off by several times what they show, above all where many bands cross near an edge, as in a supercell."}, "notes": ["Each mass is that of one parabolic band with as many holes and the same conductivity or Seebeck coefficient.", "The values without an axis are for grains of all orientations side by side.", "While one sign of carrier conducts, the coefficient depends on how the relaxation time changes with energy, and not on its length. The second set of values has scattering in proportion to the density of states, which in doped crystals missed measurements by more, nearly always falling short, and sometimes had the wrong sign.", "The highest power factor is sought among the dopings of 10¹⁷ to 10²¹ per cm³ that give the coefficient the carriers' own sign, and leave the Fermi level within 0.5 eV of the gap.", "Doping only moves the Fermi level in the static crystal's bands, which is crude at 10²¹ per cm³. Phonon drag and polarons are left out, and whether the crystal can be so doped or so heated isn't calculated.", "The remaining notes are on the crystal's structure and ground state.", "The gap of a halide in r²SCAN is typically 25 to 35% too narrow, by our tests."], "caution": "Some of these results are doubtful; see the notes after them.", "values": {"net_doping_per_cm3": [1e+18, 1e+19, 1e+20, 1e+21], "seebeck_coefficient_microvolt_per_K": {"300 K": [885, 686, 488, 292], "600 K": [957, 758, 560, 362], "900 K": [986, 788, 590, 391]}, "seebeck_coefficient_with_scattering_by_density_of_states_microvolt_per_K": {"300 K": [871, 673, 474, 280], "600 K": [960, 762, 564, 366], "900 K": [995, 796, 598, 400]}, "seebeck_coefficient_by_axis_microvolt_per_K": {"a": {"300 K": [913, 714, 516, 320], "600 K": [980, 782, 583, 385], "900 K": [1005, 806, 608, 409]}, "c": {"300 K": [null, null, null, null], "600 K": [null, null, null, null], "900 K": [null, null, null, null]}}, "conductivity_over_relaxation_time_1e18_per_ohm_m_s": {"300 K": [null, null, null, null], "600 K": [null, null, null, null], "900 K": [null, null, null, null]}, "conductivity_over_relaxation_time_by_axis_1e18_per_ohm_m_s": {"a": {"300 K": [0.00091, 0.0091, 0.091, 0.89], "600 K": [0.00085, 0.0085, 0.085, 0.85], "900 K": [0.00084, 0.0084, 0.084, 0.84]}, "c": {"300 K": [null, null, null, null], "600 K": [null, null, null, null], "900 K": [null, null, null, null]}}, "fermi_level_below_the_valence_band_top_eV": {"300 K": [-0.22, -0.16, -0.1, -0.04], "600 K": [-0.48, -0.36, -0.24, -0.12], "900 K": [-0.75, -0.58, -0.4, -0.22]}, "conductivity_mass_in_electron_masses": {"300 K": [null, null, null, null], "600 K": [null, null, null, null], "900 K": [null, null, null, null]}, "seebeck_mass_in_electron_masses": {"300 K": [21, 21, 21, 21], "600 K": [18, 18, 18, 18], "900 K": [15, 15, 15, 15]}, "highest_power_factor_over_relaxation_time_1e10_W_per_m_K2_s": {"300 K": null, "600 K": null, "900 K": null}, "doping_at_that_power_factor_per_cm3": {"300 K": null, "600 K": null, "900 K": null}, "seebeck_coefficient_at_that_power_factor_microvolt_per_K": {"300 K": null, "600 K": null, "900 K": null}, "gap_of_these_bands_eV": 9.15}, "structure": {"cell": {"a": 5.065, "c": 9.771}, "sites": [["Li", "2c", "1/3", "2/3", 0.25], ["Ca", "2b", 0, 0, 0], ["Ga", "2d", "2/3", "1/3", 0.25], ["F", "12i", 0.017, 0.3665, 0.6407]], "relaxed_in": "r²SCAN", "starting_structure": "a calculated one from the Materials Project"}, "ground_state": {"method": "r²SCAN", "program": "dft", "energy_above_hull_meV_per_atom": 0, "magnetic_order": "none"}, "notes_on_the_results": {"notes": ["The holes are so heavy that they may hop rather than move in bands, which the calculation assumes.", "The bands are r²SCAN's, corrected by a fit to HSE06's own levels at 38 k-points. Near the edges the fit misses a point that is left out of it by about 4 meV, on average.", "The bands have a gap of 9.15 eV, against a gap of 7.68 eV in r²SCAN with spin–orbit coupling.", "Within 0.3 eV of their top, the valence bands have maxima at a point near k = (0.21, 0.21, 0.03) (one valley), at M (one valley, 0.04 eV lower), at a point near k = (0.15, 0.15, 0.25) (6 valleys, 0.06 eV lower), at a point near k = (0.67, −0.33, 0.44) (2 valleys, 0.06 eV lower) and further off at other points. Here k is in the reciprocal axes of the conventional cell. Valleys with a barrier of under 15 meV between them count as one. Where two bands cross, the interpolation can make the crossing look like a valley.", "The sums count the calculated bands' states within 1.2 eV of the band edges, with BoltzTraP2's limit on the Fermi function's argument (fd._FD_XMAX) set to 60. For the second set, our script finds the mean squared velocity at each energy in bins of 0.005 meV, on up to eight randomly shifted k-meshes.", "BoltzTraP2 interpolated the bands from 175 k-points that symmetry leaves distinct, and misses further points near the edges by about 3 meV. The crystal's lattice planes lie up to 9.8 Å apart, so each k-point near a band edge was put on a line of 16 across the zone, at right angles to those planes. As a check, the sums were repeated with lines of half as many, and with a Fourier series that is smoother from one line to the next, each time with other random shifts. That changes the given tables of Seebeck coefficients and conductivities by 4% or less, with a coefficient's size taken as at least 86 μV/K and at most 500. Any that it changes by over 5%, or doesn't give, is null, as is an axis's coefficient wherever its conductivity is. So is any mass or power factor that rests on one, or itself changes by over 10%, or whose best doping isn't settled."]}, "run_times": {"this_property": ["r²SCAN+SOC single point with band energies, 3 runs (18 atoms, 48 k-points): from 8 s (bands at 8 k-points) to 26 s (bands at 56 k-points) on 16 vCPUs (Intel Xeon), summing to 60 s.", "Gaussian-process model of a hybrid's correction to the bands, 3 runs: 1 to 2 s each on 4 vCPUs (AMD EPYC), summing to 4 s.", "HSE06+SOC single point with band energies, 3 runs (18 atoms, 32 k-points, light settings): from 1.7 min (bands at 12 k-points) to 3.0 min (bands at 9 k-points) on 16 vCPUs, summing to 7.6 min.", "r²SCAN+SOC single point with band energies, 2 runs (18 atoms, 48 k-points, bands at 65 k-points): 80 to 86 s each on 16 vCPUs (Intel Xeon).", "BoltzTraP2, band interpolation and Boltzmann transport, 3 runs (18 atoms, 24 bands): from 53 s to 62 s (both of those: 175 irreducible k-points) on 4 vCPUs (AMD EPYC), summing to 2.9 min.", "BoltzTraP2, band interpolation and search for valleys (18 atoms, 24 bands, 51 irreducible k-points): 3 s on 4 vCPUs (AMD EPYC).", "Together these used 3.2 vCPU-hours."]}}